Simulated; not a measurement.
{"series": "The twin lamella three spacings thick on (1 1 1) in zinc-blende crystals", "what_changes": "the crystal", "about": "These values are gathered from the members' own records, and the series may have further members that aren't given here. A pair of members is compared in the methods that have both. The methods disagree on it if two put it in opposite orders, each by more than any stated margin, and it's otherwise too close to tell if one is within that margin. Signs are counted likewise. A percentage is null where the mean size is within the margin. Agreement between methods doesn't show that they're right.", "quantities": [{"quantity": "the fault's energy, in mJ/m²", "methods_and_checks": ["r²SCAN relaxed a member in our DFT code, with plane waves and PAW, and any other functional is a single point on that structure, scaled to its own volume but for HSE06 and TASK. Against measured intrinsic, I2 and single Shockley faults in 20 semiconductors, the median error was 10% (6 mJ/m²) in r²SCAN, 11% in HSE06, 18% in PBEsol and 29% in LDA. r²SCAN missed by a factor of 1.7 to 4.6 in ZnO, where it was low, and in GaN, InN, BeO, ZnS and ZnSe, where it was high. Other stackings' energies weren't checked."], "members": [{"member": "BeSe", "r2SCAN": 35.2, "HSE06": 33.2, "PBEsol": 21.6, "LDA": 22.5}, {"member": "BeTe", "r2SCAN": 23.4, "HSE06": 23.1, "PBEsol": 10.2, "LDA": 10.2}, {"member": "BN", "r2SCAN": 188.0, "HSE06": 190.0, "PBEsol": 155.0, "LDA": 167.0}, {"member": "BP", "r2SCAN": 39.2, "HSE06": 42.8, "PBEsol": -0.5, "LDA": 0.5}, {"member": "BAs", "r2SCAN": 32.9, "HSE06": 29.7, "PBEsol": 0.8, "LDA": -0.7, "r2SCAN in VASP": 31.6}, {"member": "AlN", "r2SCAN": -168.0, "HSE06": -184.0, "PBEsol": -155.0, "LDA": -159.0}, {"member": "AlP", "r2SCAN": 18.7, "HSE06": 15.4, "PBEsol": 6.4, "LDA": 7.9}, {"member": "AlAs", "r2SCAN": 24.0, "HSE06": 20.6, "PBEsol": 14.4, "LDA": 15.3}, {"member": "AlSb", "r2SCAN": 26.5, "HSE06": 24.8, "PBEsol": 18.5, "LDA": 19.4}, {"member": "SiC", "r2SCAN": -3.8, "HSE06": -12.4, "PBEsol": -27.2, "LDA": -25.6}, {"member": "ZnS", "r2SCAN": 11.7, "HSE06": 5.0, "PBEsol": 11.9, "LDA": 15.2}, {"member": "ZnSe", "r2SCAN": 18.5, "HSE06": 12.7, "PBEsol": 18.9, "LDA": 22.0}, {"member": "ZnTe", "r2SCAN": 22.0, "HSE06": 17.2, "PBEsol": 20.8, "LDA": 22.8}, {"member": "GaN", "r2SCAN": -54.7, "HSE06": -71.9, "PBEsol": -47.7, "LDA": -46.3}, {"member": "GaP", "r2SCAN": 42.4, "HSE06": 35.1, "PBEsol": 32.7, "LDA": 34.4}, {"member": "GaAs", "r2SCAN": 50.4, "HSE06": 42.9, "PBEsol": 45.4, "LDA": 47.6}, {"member": "GaSb", "r2SCAN": 45.8, "HSE06": 40.9, "PBEsol": 42.1, "LDA": 43.5}, {"member": "CdS", "r2SCAN": -11.6, "HSE06": -11.4, "PBEsol": -7.0, "LDA": -4.6}, {"member": "CdSe", "r2SCAN": -1.2, "HSE06": -1.0, "PBEsol": 3.2, "LDA": 6.0}, {"member": "CdTe", "r2SCAN": 9.2, "HSE06": 9.1, "PBEsol": 11.7, "LDA": 14.2}, {"member": "InP", "r2SCAN": 18.8, "HSE06": 16.1, "PBEsol": 18.2, "LDA": 21.0}, {"member": "InAs", "note": "In HSE06 our DFT code warned of gap_may_close. That is a numerical caution on a cell with little or no gap, and not a finding.", "r2SCAN": 29.1, "HSE06": 26.1, "PBEsol": 31.1, "LDA": 34.2}, {"member": "InSb", "note": "In HSE06 our DFT code warned of gap_may_close. That is a numerical caution on a cell with little or no gap, and not a finding.", "r2SCAN": 33.4, "HSE06": 31.2, "PBEsol": 34.1, "LDA": 36.6}], "agreement": {"margin": 2.0, "all methods": {"on_each_member's_sign": {"agree": 20, "disagree": 0, "too_close_to_tell": 3}, "on_each_pair's_order": {"agree": 188, "disagree": 43, "too_close_to_tell": 22}}, "HSE06 against r2SCAN": {"on_each_member's_sign": {"agree": 22, "disagree": 0, "too_close_to_tell": 1}, "on_each_pair's_order": {"agree": 234, "disagree": 2, "too_close_to_tell": 17}, "mean_difference": -4.12, "mean_absolute_difference_as_percent_of_the_mean_size": 11.7, "mean_absolute_difference_in_changes_between_members_as_percent_of_their_mean_size": 10.5}, "PBEsol against r2SCAN": {"on_each_member's_sign": {"agree": 20, "disagree": 0, "too_close_to_tell": 3}, "on_each_pair's_order": {"agree": 202, "disagree": 33, "too_close_to_tell": 18}, "mean_difference": -7.4, "mean_absolute_difference_as_percent_of_the_mean_size": 26.4, "mean_absolute_difference_in_changes_between_members_as_percent_of_their_mean_size": 29.0}, "LDA against r2SCAN": {"on_each_member's_sign": {"agree": 20, "disagree": 0, "too_close_to_tell": 3}, "on_each_pair's_order": {"agree": 196, "disagree": 37, "too_close_to_tell": 20}, "mean_difference": -5.47, "mean_absolute_difference_as_percent_of_the_mean_size": 25.9, "mean_absolute_difference_in_changes_between_members_as_percent_of_their_mean_size": 28.3}}}, {"quantity": "the narrowing of the gap in the repeated cell, in eV", "methods_and_checks": ["Repeating the fault confines an edge that it doesn't bind, which lessens a narrowing or makes it negative. A lone fault has no such part. r²SCAN relaxed a member in our DFT code, with plane waves and PAW, and any other functional is a single point on that structure, scaled to its own volume but for HSE06 and TASK. Against 12 measured falls of an exciton's energy at stacking faults, HSE06's narrowing had a median error of 23% (0.03 eV). It was within 15% for six of seven faults in 4H-SiC and 78% too large for the (4,1) fault, and 31 to 52% too small in GaN, ZnO and GaAs. Other boundaries' levels weren't checked. Cells half as long again moved five narrowings by 0.02 eV (14%) on average, and more than doubled 3C-SiC's, which is polar."], "members": [{"member": "BeSe", "HSE06": -0.028, "r2SCAN": -0.028, "TASK": -0.03}, {"member": "BeTe", "HSE06": -0.017, "r2SCAN": -0.017, "TASK": -0.019}, {"member": "BN", "HSE06": -0.014, "r2SCAN": -0.015, "TASK": -0.013}, {"member": "BP", "HSE06": 0.006, "r2SCAN": 0.004, "TASK": 0.003}, {"member": "BAs", "HSE06": -0.008, "r2SCAN": -0.006, "TASK": -0.008}, {"member": "AlN", "HSE06": 0.128, "r2SCAN": 0.134, "TASK": 0.161}, {"member": "AlP", "HSE06": -0.015, "r2SCAN": -0.017, "TASK": -0.017}, {"member": "AlAs", "HSE06": -0.013, "r2SCAN": -0.013, "TASK": -0.016}, {"member": "AlSb", "HSE06": 0.019, "r2SCAN": 0.021, "TASK": -0.003}, {"member": "SiC", "HSE06": 0.016, "r2SCAN": 0.014, "TASK": 0.022}, {"member": "ZnS", "HSE06": -0.004, "r2SCAN": -0.006, "TASK": -0.007}, {"member": "ZnSe", "HSE06": -0.003, "r2SCAN": -0.003, "TASK": -0.005}, {"member": "ZnTe", "HSE06": -0.001, "r2SCAN": -0.001, "TASK": -0.002}, {"member": "GaN", "HSE06": 0.022, "r2SCAN": 0.019, "TASK": 0.027}, {"member": "GaP", "HSE06": 0.016, "r2SCAN": 0.03, "TASK": 0.02}, {"member": "GaAs", "HSE06": 0.006, "r2SCAN": 0.008, "TASK": 0.006}, {"member": "GaSb", "HSE06": -0.001, "r2SCAN": 0.007, "TASK": 0.006}, {"member": "CdS", "HSE06": -0.005, "r2SCAN": -0.005, "TASK": -0.005}, {"member": "CdSe", "HSE06": -0.006, "r2SCAN": -0.005, "TASK": -0.005}, {"member": "CdTe", "HSE06": -0.005, "r2SCAN": -0.004, "TASK": -0.005}, {"member": "InP", "HSE06": -0.006, "r2SCAN": -0.005, "TASK": -0.007}, {"member": "InAs", "note": "In HSE06 our DFT code warned of gap_may_close. That is a numerical caution on a cell with little or no gap, and not a finding.", "HSE06": -0.012, "r2SCAN": -0.004, "TASK": -0.006}, {"member": "InSb", "note": "In HSE06 our DFT code warned of gap_may_close. That is a numerical caution on a cell with little or no gap, and not a finding.", "HSE06": -0.009, "TASK": -0.002}], "agreement": {"margin": 0.01, "all methods": {"on_each_member's_sign": {"agree": 9, "disagree": 0, "too_close_to_tell": 14}, "on_each_pair's_order": {"agree": 122, "disagree": 0, "too_close_to_tell": 131}}, "TASK against HSE06": {"on_each_member's_sign": {"agree": 9, "disagree": 0, "too_close_to_tell": 14}, "on_each_pair's_order": {"agree": 124, "disagree": 0, "too_close_to_tell": 129}, "mean_difference": 0.00126, "mean_absolute_difference_as_percent_of_the_mean_size": 30.8, "mean_absolute_difference_in_changes_between_members_as_percent_of_their_mean_size": 32.9}, "r2SCAN against HSE06": {"on_each_member's_sign": {"agree": 10, "disagree": 0, "too_close_to_tell": 12}, "on_each_pair's_order": {"agree": 132, "disagree": 0, "too_close_to_tell": 99}, "mean_difference": 0.0015, "mean_absolute_difference_as_percent_of_the_mean_size": 16.2, "mean_absolute_difference_in_changes_between_members_as_percent_of_their_mean_size": 16.4}}}]}